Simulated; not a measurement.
{"formula": "C8H20BiCuI5N", "space_group": "P-1", "property": "Bader charges", "method": {"name": "r²SCAN+rVV10, with Bader's analysis of the density", "program": "our DFT code", "known_error": "In our tests on over 100 crystals, our DFT code's and VASP's mean charges of an element differed by 0.01 e in the median, and by about 0.3 e at most, in perchlorates, where our DFT code's match a calculation with all the electrons."}, "notes": ["Sites are numbered by element in the order of the structure's list, and are given only where an element's atoms differ by 0.05 e or more.", "A Bader charge is not an oxidation state: in a salt it's usually smaller, and in an alloy it also counts how the atoms share the space.", "Our own script averages the atoms' charges, and gives any maximum of the density on a bond between two like atoms of a non-metal or metalloid to those atoms.", "The values leave out spin–orbit coupling.", "The remaining notes are on the crystal's structure and ground state.", "r²SCAN binds monovalent Cu in halides too weakly against divalent Cu and the metal, by 0.3 to 0.5 eV for each Cu atom in our tests against measurement. So it makes the real CuCl, CuBr and CuI unstable, and halides with less Cu too stable.", "r²SCAN+rVV10 puts Cu's and Ag's filled d levels too high, so such a compound's gap is typically 0.6 to 1.1 eV too narrow, and can close.", "With spin–orbit coupling a gap in r²SCAN+rVV10 is usually too narrow, so it needn't be nearer the real one than the gap without."], "caution": "The crystal's structure or ground state is in some doubt; see the notes after the results.", "structure": {"cell": {"a": 8.469, "b": 10.606, "c": 11.22, "alpha": 91.68, "beta": 100.03, "gamma": 98.59}, "sites": [["N", "2i", 0.2215, 0.0778, 0.31], ["H", "2i", 0.0066, 0.0477, 0.3801], ["H", "2i", 0.0636, 0.8026, 0.7766], ["H", "2i", 0.0334, 0.9614, 0.1913], ["H", "2i", 0.0592, 0.7324, 0.6322], ["H", "2i", 0.0534, 0.8729, 0.421], ["H", "2i", 0.102, 0.315, 0.292], ["H", "2i", 0.1016, 0.1112, 0.138], ["H", "2i", 0.1189, 0.8038, 0.2968], ["H", "2i", 0.1617, 0.1638, 0.4633], ["H", "2i", 0.1759, 0.9398, 0.02], ["H", "2i", 0.2177, 0.7876, 0.4446], ["H", "2i", 0.2884, 0.8833, 0.1483], ["H", "2i", 0.3179, 0.246, 0.2357], ["H", "2i", 0.328, 0.0148, 0.4754], ["H", "2i", 0.3538, 0.0352, 0.0957], ["H", "2i", 0.3671, 0.3125, 0.4561], ["H", "2i", 0.3869, 0.9486, 0.3462], ["H", "2i", 0.45, 0.1324, 0.2642], ["H", "2i", 0.4496, 0.6824, 0.5975], ["H", "2i", 0.4878, 0.1912, 0.4907], ["Bi", "2i", 0.3702, 0.3759, 0.8223], ["Cu", "2i", 0.1525, 0.55, 0.048], ["C", "2i", 0.0163, 0.2328, 0.3085], ["C", "2i", 0.0976, 0.1298, 0.3725], ["C", "2i", 0.1412, 0.0285, 0.1824], ["C", "2i", 0.1598, 0.8539, 0.3856], ["C", "2i", 0.2481, 0.9688, 0.1097], ["C", "2i", 0.2837, 0.972, 0.3838], ["C", "2i", 0.3639, 0.1811, 0.3021], ["C", "2i", 0.4448, 0.2532, 0.4204], ["I", "2i", 0.079, 0.3116, 0.9677], ["I", "2i", 0.1627, 0.4426, 0.6075], ["I", "2i", 0.3176, 0.0962, 0.7496], ["I", "2i", 0.3164, 0.5622, 0.2717], ["I", "2i", 0.3734, 0.6652, 0.9249]], "relaxed_in": "r²SCAN+rVV10", "starting_structure": "a measured one from the Crystallography Open Database"}, "values": {"mean_charges_e": {"N": -0.99, "H": 0.04, "Bi": 1.18, "Cu": 0.38, "C": 0.11, "I": -0.45}, "charges_of_unlike_sites_e": {"H1": 0.05, "H2": 0.02, "H3": 0.06, "H4": 0.05, "H5": 0.02, "H6": 0.04, "H7": 0.06, "H8": 0.04, "H9": 0.06, "H10": 0.03, "H11": 0.04, "H12": 0.03, "H13": 0.06, "H14": 0.05, "H15": 0.03, "H16": 0.05, "H17": 0.06, "H18": 0.05, "H19": 0.05, "H20": 0.01, "C1": -0.03, "C2": 0.24, "C3": 0.24, "C4": -0.02, "C5": -0.03, "C6": 0.24, "C7": 0.24, "C8": -0.03, "I1": -0.43, "I2": -0.43, "I3": -0.52, "I4": -0.42, "I5": -0.48}, "mean_basin_volumes_Å3": {"N": 7.2, "H": 6.3, "Bi": 24.9, "Cu": 16.0, "C": 8.8, "I": 48.0}}, "ground_state": {"method": "r²SCAN+rVV10", "program": "our DFT code", "energy_above_hull_meV_per_atom": 55, "magnetic_order": "none"}, "notes_on_the_results": {"notes": ["The remaining notes are on the crystal's structure and ground state.", "The ground state's band edges weren't searched for again with spin–orbit coupling, so its gap with that may be too wide."]}, "run_times": {"this_property": ["Our DFT code, r²SCAN+rVV10 single point with Bader charges (72 atoms, 45 k-points): 58 s on 16 vCPUs (AMD EPYC)."]}}